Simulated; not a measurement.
{"formula": "Sc2IrPtGa4", "space_group": "Amm2", "property": "orbital make-up of the electronic states", "method": {"name": "r²SCAN, with Löwdin's projections of the states", "program": "our DFT code", "known_error": "In our tests on 61 crystals, our DFT code and VASP agreed within 0.05 eV on a centre and 1 point on a share nine times in ten, but another choice of orbitals often changes a share by 10 to 60% of itself, and typically moves a centre by 0.1 eV, or by 0.3 for an early metal's d and 0.7 for a metal's p."}, "notes": ["Our DFT code projects the states on free atoms' orbitals, made orthogonal by Löwdin's method, and our own script averages over energy, so counts and shares are approximate.", "A shell's centre is the mean energy of the middle 80% of its filled states, over all its element's atoms, and its marks are the means around their 10% and 90% points. Its count includes its share of the bonds, so a formally empty shell has one too.", "Energies are from the Fermi level, and states are counted down to −12 eV, or −17 for Sc 3d, Ga 4s and Ga 4p. A shell may have gaps between its marks, so its centre is a mean and needn't be a level. Weight in a distant band can pull a mark far out, and the centre too.", "Densities of states are of both spins, and are converged to about 5%, except beside narrow peaks and in dips. Those at the Fermi level are averaged over about 0.1 eV, so beside a steep edge they take in its tail.", "The rest of the states lies in shells that aren't named, such as most elements' outer s, or in no orbital, as between the atoms. Most metals' empty p shells aren't projected on, so their neighbours' counts and shares take in part of that weight.", "The d shell of Sc is wide enough to take in part of the neighbours' states, so its weight in the filled states and at the Fermi level can be too high.", "These states are calculated without spin–orbit coupling, which would split Ir 5d and Pt 5d."], "values": {"filled_shells": {"Sc 3d": {"electrons_per_atom": 1.8, "centre_eV": -2.15, "lower_mark_eV": -6.2, "upper_mark_eV": -0.2}, "Ir 5d": {"electrons_per_atom": 8.1, "centre_eV": -2.79, "lower_mark_eV": -4.8, "upper_mark_eV": -1.1}, "Pt 5d": {"electrons_per_atom": 8.9, "centre_eV": -3.94, "lower_mark_eV": -5.6, "upper_mark_eV": -2.2}, "Ga 4s": {"electrons_per_atom": 1.1, "centre_eV": -7.02, "lower_mark_eV": -9.7, "upper_mark_eV": -2.3}, "Ga 4p": {"electrons_per_atom": 2.3, "centre_eV": -3.45, "lower_mark_eV": -7.7, "upper_mark_eV": -0.6}}, "states_at_the_fermi_level_per_eV_per_atom": 0.49, "mean_states_per_eV_per_atom_in_ranges_from_the_fermi_level": {"−1.5 to 0 eV": 0.54, "−0.3 to 0 eV": 0.54, "0 to 0.3 eV": 0.43, "0 to 1.5 eV": 0.35}, "shares_at_the_fermi_level_percent": {"Sc 3d": 41, "Ga 4p": 32, "Ir 5d": 12, "Pt 5d": 5, "Ga 4s": 3, "the rest": 6}, "states_at_the_fermi_level_per_eV_per_atom_of_its_element": {"Sc 3d": 0.81, "Ir 5d": 0.45, "Pt 5d": 0.21, "Ga 4s": 0.032, "Ga 4p": 0.31}}, "structure": {"cell": {"a": 6.586, "b": 4.2, "c": 9.714}, "sites": [["Sc", "2a", 0, 0, 0], ["Sc", "2b", 0.5, 0, 0.167], ["Ir", "2a", 0, 0, 0.2878], ["Pt", "2b", 0.5, 0, 0.879], ["Ga", "4c", 0.1989, 0, 0.7133], ["Ga", "4c", 0.2985, 0, 0.4522]], "relaxed_in": "r²SCAN", "starting_structure": "a calculated one from the Open Quantum Materials Database"}, "ground_state": {"method": "r²SCAN", "program": "our DFT code", "energy_above_hull_meV_per_atom": 12, "magnetic_order": "none"}, "notes_on_the_results": {"notes": ["Within 1.5 eV of the Fermi level the density of states, per eV and atom and averaged over about 0.1 eV, is highest (0.78) at the upper end of that range. Within 1.5 eV of the Fermi level it is lowest (0.18) at +0.90 eV."]}, "run_times": {"this_property": ["Our DFT code, r²SCAN single point with density of states (8 atoms, 486 k-points, 2,890-point k-mesh for the density of states): 44 s on 16 vCPUs (AMD EPYC)."]}}